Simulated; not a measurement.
{"formula": "WSe2", "space_group": "P6_3/mmc", "property": "the electronic and static permittivities, Born charges and optical vibrations at Γ", "method": {"name": "the dielectric response, starting from the crystal as relaxed in revPBE+D3", "program": "our DFT code", "run_in": "revPBE+D3", "as_run": ["Our DFT code calculated the response to a field and the vibrations at Γ by perturbation theory in revPBE+D3, for the relaxed crystal. The k-mesh may be coarse for the vibrations. It wasn't refined further, since a small error in their forces would change the static permittivity by under 4%."], "by_quantity": ["birefringence: revPBE+D3, of the electrons alone, at long wavelengths; in size", "refractive index: revPBE+D3, of the electrons alone, at long wavelengths"], "in_general": "Perturbation theory gives the electronic permittivity and, except in most magnets, the Born charges. Where it can't take the ground state's functional, another stands in. Harmonic vibrations give the ions' part. Against measurements, r²SCAN's electronic permittivity was typically 5% off (HSE06's 2%), at worst 31% high or 66% low, and the top frequency 3%. Across 120 crystals, r²SCAN's static permittivity was typically 4% off below 20, and 21% above. Our DFT code gives the electrons' response and force constants. A repeat uses VASP. Our own scripts take slopes where runs give only forces or Berry phases, impose symmetry and sum rules, find the modes, and apply Gonze and Lee's formulas."}, "notes": ["Our DFT code calculated the response to a field and the vibrations at Γ by perturbation theory in revPBE+D3, for the relaxed crystal. The k-mesh may be coarse for the vibrations. It wasn't refined further, since a small error in their forces would change the static permittivity by under 4%."], "values": {"electronic_permittivity": 13.73, "static_permittivity": 13.9, "refractive_index": 3.706, "birefringence": 0.913, "lowest_optical_vibration_at_Γ_in_cm⁻¹": 33, "highest_vibration_at_Γ_without_the_longitudinal_shift_in_cm⁻¹": 311, "highest_vibration_at_Γ_with_the_longitudinal_shift_in_cm⁻¹": 311}, "structure": {"cell": {"a": 3.257, "c": 12.452}, "sites": [["W", "2c", "1/3", "2/3", 0.25], ["Se", "4f", "1/3", "2/3", 0.6144]], "relaxed_in": "revPBE+D3", "starting_structure": "a measured one from the Crystallography Open Database"}, "notes_on_the_results": {"notes": ["Electronic permittivity ε∞, with the ions held: 15.88 in the plane of a and b and 9.44 along c, with a mean of 13.73. Well below the gap and above the vibrations, the mean gives a refractive index of 3.706, and the birefringence is 0.913, with the lower index for a field along c.", "Born charges in e, as means over directions: W −1.17 (principal values −1.28, −1.28 and −0.95), Se +0.58.", "Static permittivity, with the ions free and the cell held: 16.2 in the plane of a and b and 9.53 along c, with a mean of 13.9. Of the 0.22 that the ions add to the mean, 0.18 comes from the vibration at 246 cm⁻¹ (kinetic energy 54% Se and 46% W) and 0.03 from that at 306 cm⁻¹ (54% Se and 46% W). The polar vibrations' mean frequency, weighted by what each adds and taken over inverse squares, is 253 cm⁻¹.", "Optical vibrations at Γ, without the longitudinal shift, in cm⁻¹: 33 (×2), 57, 172 (×2), 176 (×2), 245 (×2), 246* (×2), 247, 257, 306*, 311. Those marked * are infrared-active. The lowest one's kinetic energy is 54% W and 46% Se, and the highest one's 56% Se and 44% W. With the field that a long polar wave brings, the polar vibrations reach 307 cm⁻¹ at most, so the highest frequency is still the 311 of one that isn't polar."]}, "run_times": {"this_calculation": ["Our DFT code, revPBE+D3 DFPT Γ-point phonons, permittivity and Born charges with their ground state (6 atoms, 192 k-points, 192-point k-mesh for the density and further k-points of its own for the field's response): 48 s on 4 vCPUs (Intel Xeon)."]}}